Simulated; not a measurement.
{"formula": "DyAgTe2", "space_group": "P-42_1m", "property": "Seebeck coefficient against doping and temperature", "of": {"carriers": "holes"}, "method": {"name": "Boltzmann equation at a constant relaxation time, on r²SCAN's bands with spin–orbit coupling and without rVV10", "program": "VASP 6.6.1 and BoltzTraP2 26.3.1", "known_error": "In our only tests with gaps over 1 eV in r²SCAN, on three oxides and TiCoSb, whose gaps reach 2.2 eV, it fell short of all 14 measured coefficients, typically by a third."}, "notes": ["The bands are VASP's, with its own PAW files, since our DFT code can't give spin–orbit coupling with the PAW files that we made to hold 4f in the core. So their gap without the coupling can differ from the ground state's.", "BoltzTraP2 interpolated the bands from 176 k-points that symmetry leaves distinct, and misses further points near the edges by about 2 meV.", "Each mass is that of one parabolic band with as many holes and the same conductivity or Seebeck coefficient. Those are of the holes alone, and count the undoped crystal's own among them.", "The values without an axis are for grains of all orientations side by side.", "While one sign of carrier conducts, the coefficient depends on how the relaxation time changes with energy, and not on its length. The second set of values has scattering in proportion to the density of states, which in doped crystals missed measurements by more, nearly always falling short, and sometimes had the wrong sign.", "Doping only moves the Fermi level in the static crystal's bands, which is crude at 10²¹ per cm³. Phonon drag and polarons are left out, and whether the crystal can be so doped or so heated isn't calculated.", "The remaining notes are on the crystal's structure and ground state.", "Dy is calculated as trivalent, with its 4f electrons held in the core, so their moment and levels are left out. Its PAW file is pslibrary's, regenerated with an added f projector that was set by agreement with VASP.", "r²SCAN+rVV10 puts Cu's and Ag's filled d levels too high, so such a compound's gap is typically 0.6 to 1.1 eV too narrow, and can close.", "The ground state's values with spin–orbit coupling are our DFT code's without it, plus the changes that VASP finds in r²SCAN, since our DFT code can't add it with our PAW files that hold 4f electrons in the core."], "caution": "Some of these results are doubtful; see the notes after them.", "structure": {"cell": {"a": 7.088, "c": 4.623}, "sites": [["Ag", "2a", 0, 0, 0], ["Dy", "2c", 0, 0.5, 0.1953], ["Te", "4e", 0.203, 0.703, 0.7096]], "relaxed_in": "r²SCAN+rVV10", "starting_structure": "a calculated one from the Materials Project"}, "values": {"net_doping_per_cm3": [1e+18, 1e+19, 1e+20, 1e+21], "seebeck_coefficient_microvolt_per_K": {"300 K": [398, 225, 102, 37], "600 K": [542, 348, 180, 76], "900 K": [594, 425, 242, 112]}, "seebeck_coefficient_with_scattering_by_density_of_states_microvolt_per_K": {"300 K": [284, 114, 48, -6], "600 K": [421, 233, 95, 1], "900 K": [490, 309, 140, 18]}, "seebeck_coefficient_by_axis_microvolt_per_K": {"a": {"300 K": [392, 218, 101, 38], "600 K": [538, 345, 178, 76], "900 K": [603, 423, 241, 112]}, "c": {"300 K": [418, 240, 105, 35], "600 K": [551, 356, 182, 74], "900 K": [574, 428, 243, 112]}}, "conductivity_over_relaxation_time_1e18_per_ohm_m_s": {"300 K": [0.072, 0.67, 5.7, 44], "600 K": [0.059, 0.58, 5.4, 42], "900 K": [0.054, 0.52, 5.0, 39]}, "conductivity_over_relaxation_time_by_axis_1e18_per_ohm_m_s": {"a": {"300 K": [0.079, 0.72, 5.8, 45], "600 K": [0.062, 0.61, 5.5, 43], "900 K": [0.055, 0.54, 5.1, 40]}, "c": {"300 K": [0.059, 0.57, 5.4, 41], "600 K": [0.054, 0.54, 5.1, 39], "900 K": [0.051, 0.49, 4.7, 37]}}, "undoped_seebeck_coefficient_microvolt_per_K": {"600 K": 126, "900 K": 66}, "undoped_seebeck_coefficient_with_scattering_by_density_of_states_microvolt_per_K": {"600 K": 412, "900 K": 250}, "undoped_seebeck_coefficient_by_axis_microvolt_per_K": {"a": {"600 K": 390, "900 K": 275}, "c": {"600 K": -231, "900 K": -198}}, "undoped_conductivity_over_relaxation_time_1e18_per_ohm_m_s": {"600 K": 0.00024, "900 K": 0.014}, "undoped_conductivity_over_relaxation_time_by_axis_1e18_per_ohm_m_s": {"a": {"600 K": 0.00021, "900 K": 0.011}, "c": {"600 K": 0.00031, "900 K": 0.018}}, "undoped_carriers_of_each_sign_per_cm3": {"600 K": 2300000000000000.0, "900 K": 1.4e+17}, "fermi_level_below_the_valence_band_top_eV": {"300 K": [-0.04, 0.02, 0.13, 0.39], "600 K": [-0.17, -0.05, 0.1, 0.37], "900 K": [-0.33, -0.15, 0.05, 0.34]}, "conductivity_mass_in_electron_masses": {"300 K": [0.39, 0.42, 0.5, 0.65], "600 K": [0.48, 0.48, 0.52, 0.68], "900 K": [0.54, 0.54, 0.57, 0.73]}, "seebeck_mass_in_electron_masses": {"300 K": [0.48, 0.55, 0.79, 1.2], "600 K": [0.73, 0.75, 0.86, 1.3], "900 K": [0.9, 0.91, 0.98, 1.4]}, "highest_power_factor_over_relaxation_time_1e10_W_per_m_K2_s": {"300 K": 6.1, "600 K": 24, "900 K": 48}, "doping_at_that_power_factor_per_cm3": {"300 K": 2e+20, "600 K": 1e+21, "900 K": 1e+21}, "seebeck_coefficient_at_that_power_factor_microvolt_per_K": {"300 K": 75, "600 K": 76, "900 K": 112}, "with_a_coefficient_of_at_least_100_microvolt_per_K": {"highest_power_factor_over_relaxation_time_1e10_W_per_m_K2_s": {"300 K": 5.9, "600 K": 21}, "doping_at_that_power_factor_per_cm3": {"300 K": 1e+20, "600 K": 4e+20}, "seebeck_coefficient_at_that_power_factor_microvolt_per_K": {"300 K": 100, "600 K": 101}}, "gap_of_these_bands_eV": 1.01}, "ground_state": {"method": "r²SCAN+rVV10", "program": "our DFT code", "energy_above_hull_meV_per_atom": 0, "magnetic_order_without_4f_moments": "none"}, "notes_on_the_results": {"notes": ["The undoped crystal's own electrons and holes change the coefficient by 10 μV/K or more up to 10¹⁸ per cm³ at 900 K, and the second set's often at heavier doping and lower temperature too. Those values hang on the gap, and on giving electrons and holes the same relaxation time. r²SCAN usually makes a gap too narrow. In our DFT code and without spin–orbit coupling, HSE06 gives these bands a gap of 1.42 eV.", "The bands have a gap of 1.01 eV, against a gap of 1.08 eV without spin–orbit coupling. The 4f electrons of Dy are held in the core. That leaves out their moments, which would scatter the carriers, and their levels, which may lie in the gap and trap them.", "Within 0.3 eV of their top, the valence bands have maxima at Γ (one valley), at Γ (one valley, 0.06 eV lower) and at a point near k = (0.03, 0.03, 0) (one valley, in one spin–orbit branch, 0.17 eV lower). Here k is in the reciprocal axes of the conventional cell. Valleys with a barrier of under 15 meV between them count as one. Where the coupling parts the spins, a valley that is named for a point may lie beside it.", "The undoped values hang on the gap, and the coefficient above all on the assumption that electrons and holes have the same relaxation time. At 600 K they hold only for a perfect crystal, since a real one's defects can outnumber so few carriers. At 300 K the gap is too wide for the sums to give them.", "The highest power factor is sought among the dopings of 10¹⁷ to 10²¹ per cm³ that give the coefficient the carriers' own sign, and leave the Fermi level within 0.5 eV of the gap. At 600 and 900 K it is still rising at one of those limits. At 300 and 600 K its coefficient is under 100 μV/K in size, so the carriers' own conduction of heat would leave a poor thermoelectric.", "The remaining notes are on the crystal's structure and ground state.", "Learned potentials relaxed some other structures of this formula and put them higher, and DFT didn't calculate them, so one may still be lower."]}, "run_times": {"this_property": ["VASP, r²SCAN single point, 2 runs (8 atoms): 56 s (24 k-points, light settings) and 2.1 min (90 k-points) on 4 vCPUs (AMD EPYC).", "VASP, r²SCAN single point with band energies (8 atoms, 48 k-points, bands at 55 k-points): 4.5 min on 4 vCPUs (Intel Xeon).", "VASP, r²SCAN+SOC single point with band energies, 4 runs (8 atoms, 48 k-points): from 4.4 min (bands at 18 k-points) to 20 min (bands at 78 k-points) on 16 vCPUs (AMD EPYC), summing to 50 min.", "BoltzTraP2, band interpolation and Boltzmann transport (8 atoms, 18 bands, 176 irreducible k-points): 8 s on 4 vCPUs (AMD EPYC).", "BoltzTraP2, band interpolation and search for valleys (8 atoms, 18 bands, 176 irreducible k-points): 7 s on 4 vCPUs (AMD EPYC).", "Together these used 14 vCPU-hours."]}}